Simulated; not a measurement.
{"formula": "La12Ru6Bi", "space_group": "Im-3", "property": "plasma frequency and Fermi velocity", "method": {"name": "r²SCAN", "program": "The DFT code and BoltzTraP2 26.3.1", "known_error": "In our tests on 28 metals, its plasma frequencies missed the measured ones by 13% in the median and were mostly too high, most of all in the magnets Fe and FeSn, at 1.7 and 2.6 times the measured."}, "notes": ["BoltzTraP2 interpolated the bands from 1256 irreducible k-points. The sums over the Fermi surface are at 300 K, without spin–orbit coupling. The plasma frequency is Drude's, unscreened. All electrons are taken to have one mean free path λ, which isn't calculated. Correlations that make electrons heavier are left out."], "values": {"plasma_frequency_eV": 2.0, "rms_fermi_velocity_1e5_m_per_s": 2.08, "resistivity_times_mean_free_path_1e-16_ohm_m2": 28.5}, "structure": {"cell": {"a": 10.355}, "sites": [["La", "24g", 0, 0.196, 0.3131], ["Ru", "12e", 0.1316, 0, 0.5], ["Bi", "2a", 0, 0, 0]], "relaxed_in": "r²SCAN", "starting_structure": "a calculated one from the Alexandria database"}, "ground_state": {"method": "r²SCAN", "program": "dft", "energy_above_hull_meV_per_atom": 92, "magnetic_order": "none"}, "notes_on_the_results": {"notes": ["On their own k-mesh, these sums have 1.03 states per eV and atom at the Fermi level."]}, "run_times": {"this_property": ["r²SCAN single point with band energies, 12 runs (19 atoms, 5×5×5 k-mesh): from 16 s (bands at 18 k-points) to 2.5 min (bands at 628 k-points) on 16 vCPUs, summing to 20 min.", "BoltzTraP2, band interpolation and Boltzmann transport, 6 runs (19 atoms, 11 bands): from 2 s (18 irreducible k-points) to 31 s (1,256 irreducible k-points) on 4 vCPUs (AMD EPYC), summing to 45 s.", "Together these used 5.3 vCPU-hours."]}}